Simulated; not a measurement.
{"material": "amorphous SiO₂/largely crystalline HfO₂ with an oxide layer of 75% Ba and 25% Eu", "family": "dipole layers between amorphous silica and largely crystalline hafnia", "design": {"dopant": "Eu", "codopant": "Ba", "share": 75}, "added_cations_1e14_per_cm2": {"Ba": 5.44, "Eu": 1.81}, "method": "Learned potentials made this structure. NEP89 quenched the two films, and PET-MAD relaxed them, and then, with every mass set to 25 u, melted the middle of the stack at 5000 K, held it at 3200 K for 4.5 ps, cooled it to 1400 K in 9 ps and then to 100 K, and relaxed it. r²SCAN in VASP at 420 eV (PAW, Γ point, dipole correction) then relaxed it for up to 12 steps, towards 0.12 eV/Å. Atoms tagged 0 stayed where the potentials put them, and those tagged 2 moved as one body. A threshold shift is the vacuum step of a blank, which is the same stack with a layer of HfO₂, less this stack's. The learned potential is poor for open 4f shells, so it melted Y in place of Eu, and only the DFT relaxation tells the two apart. There Eu is trivalent, with its 4f electrons held in the core, so their levels are left out of the gap. Our DFT code has no PAW file of Eu, Gd or Yb with 4f in the core, so VASP calculated these cells. The undoped ones are our DFT code's.", "check_against_measurements": "This method missed its check: for six elements, differences between mean shifts were 0.32 V off, where 0.25 was allowed and predicting no change gives 0.44. That supports a large change's direction, and not its size. The other quantities are unchecked. No measured shift was compared for Ba. No measured shift was compared for Eu.", "limits": "There is no silicon channel, gate metal or fixed charge, and the layer was put at the interface by hand. The potentials have no explicit long-range electrostatics. PET-MAD's energies favour large dipoles more than r²SCAN's do, so it probably exaggerates differences between layers. The slab's free faces can set its gap. The melt's height is fixed by an assumed volume for each oxide, which the added thickness mostly repeats.", "note": "This is one small glass. Its step scatters from glass to glass by 0.6 to 1.2 V, depending on the layer, so only the mean of many is a prediction. A state's shares are of its weight inside VASP's PAW spheres, and another division would give other shares.", "zero_of_the_shifts": "The blank only adds HfO₂ to HfO₂, which should shift nothing, yet its vacuum step lies 0.26 ± 0.05 V from that of the stack with no layer, for an unknown cause. So the zero of these shifts is unsure by about that much, and those from the blank were mostly more negative than the measured ones.", "threshold_shift_of_all_cells_V": {"mean": -1.198, "standard_error": 0.086, "cells": 127, "mean_from_the_stack_with_no_layer": -0.934}, "r2SCAN": {"vacuum_step_hafnia_less_silica_eV": 0.187, "slab_gap_eV": 3.333, "highest_filled_state_shares": {"O": 0.92, "Si": 0.0, "Hf": 0.04, "Ba": 0.0, "Eu": 0.04}, "lowest_empty_state_shares": {"O": 0.46, "Si": 0.22, "Hf": 0.09, "Ba": 0.05, "Eu": 0.18}, "threshold_shift_V": -1.583, "largest_force_left_eV_per_angstrom": 0.304, "dopants": {"Ba": {"effective_coordination_number": 5.8, "oxygen_bond_angstrom": 2.724, "share_of_its_oxygens_on_Si": 0.39, "share_of_its_oxygens_on_Hf": 0.65}, "Eu": {"effective_coordination_number": 6.46, "oxygen_bond_angstrom": 2.378, "share_of_its_oxygens_on_Si": 0.54, "share_of_its_oxygens_on_Hf": 0.54}}, "Si_O_Si_bridges": 43, "oxygens_on_one_Si": 10, "O_O_bonds": 0}, "structure_from_the_learned_potentials": {"cell_angstrom": [10.5, 10.5, 30.0], "elements": "O O Si O Si O O O O O Si Si O O O O O O O Si O O Si O O O O O Si O O O O Si O Si O Si O O Si O O O Si O O O Si O Si Si Si Si Si O O O O O O O O O Si Si Si Si O Si O Si O O O Hf O O O O O O O Hf Hf O O O O O Hf Hf O O O O O O Hf Hf O O Hf O Hf O O Hf Hf O Hf Hf O O Hf O Hf O O Hf O O O O O O Hf O Hf O O Hf O O O Hf O Hf Hf O O Hf Hf O Ba O O O O Ba Ba O O O O Ba Ba Eu Ba O Eu", "tags": "11101100100001111100010011001010101110101001101101000000001100000111111121221212111222211121221111211111122112211222122221212222112211121122211211111111111111111", "positions_angstrom": [[0.652, 3.539, 11.868], [10.264, 3.87, 9.433], [2.163, 0.46, 9.679], [2.556, 7.418, 8.905], [0.157, 2.761, 10.544], [7.082, 2.033, 13.562], [2.048, 0.667, 8.078], [3.734, 3.728, 6.144], [1.338, 9.612, 10.051], [0.396, 8.59, 7.86], [4.088, 7.032, 8.554], [5.14, 9.681, 7.025], [4.251, 5.845, 7.467], [2.65, 10.335, 12.953], [4.401, 8.507, 11.874], [7.364, 4.416, 12.666], [0.257, 7.352, 10.191], [0.965, 6.069, 12.339], [7.866, 5.01, 7.755], [4.957, 4.532, 6.829], [5.914, 10.472, 8.227], [8.276, 10.465, 9.432], [1.022, 4.642, 8.718], [4.654, 8.32, 7.764], [6.826, 1.542, 10.943], [6.397, 8.855, 10.347], [7.579, 8.41, 8.056], [7.849, 2.363, 8.494], [7.068, 3.615, 14.052], [9.134, 9.117, 5.983], [8.113, 4.143, 15.158], [1.551, 3.405, 7.806], [7.114, 4.459, 10.091], [1.189, 8.236, 9.208], [7.749, 10.162, 12.745], [10.205, 6.95, 11.673], [6.497, 6.659, 11.78], [7.139, 3.821, 8.574], [2.959, 4.567, 12.653], [9.204, 5.132, 5.612], [1.738, 4.769, 11.667], [6.347, 9.361, 5.95], [3.873, 10.435, 6.352], [1.966, 4.971, 10.028], [5.506, 7.696, 11.01], [7.524, 7.031, 5.869], [6.138, 6.706, 15.941], [1.373, 1.723, 10.3], [2.306, 0.413, 6.494], [3.576, 0.216, 10.444], [7.704, 5.474, 6.207], [7.001, 9.549, 9.05], [0.225, 5.644, 6.0], [2.143, 3.384, 6.264], [7.676, 8.526, 6.43], [5.615, 3.677, 8.045], [6.231, 4.824, 5.8], [2.024, 1.841, 5.761], [4.846, 6.713, 9.914], [9.344, 1.876, 10.796], [0.423, 7.21, 5.544], [0.58, 5.734, 7.594], [1.295, 9.807, 5.828], [1.266, 4.502, 5.435], [0.193, 8.676, 6.268], [4.565, 6.918, 16.078], [7.471, 5.346, 11.398], [8.036, 1.489, 9.887], [8.963, 5.958, 11.33], [6.764, 0.869, 12.468], [5.17, 0.454, 12.542], [3.888, 10.096, 11.979], [9.172, 6.873, 22.73], [5.374, 0.493, 18.717], [7.423, 9.626, 24.504], [5.676, 8.337, 24.124], [3.831, 0.527, 20.886], [2.177, 4.353, 22.54], [3.703, 8.593, 20.266], [3.927, 1.943, 24.563], [7.429, 5.658, 20.934], [9.591, 5.984, 18.737], [0.027, 8.314, 16.91], [9.179, 3.094, 24.128], [0.424, 0.509, 23.03], [5.681, 4.345, 22.544], [0.428, 1.943, 24.557], [1.26, 5.778, 16.493], [0.328, 0.431, 20.922], [5.288, 5.247, 18.71], [9.174, 8.338, 24.122], [0.706, 6.842, 18.136], [3.92, 9.627, 24.498], [7.424, 7.185, 24.551], [7.616, 9.664, 16.236], [2.354, 0.292, 18.633], [3.949, 5.762, 20.933], [7.643, 2.865, 20.776], [7.424, 5.754, 23.024], [6.218, 0.53, 16.845], [9.978, 2.9, 19.501], [4.722, 0.383, 15.675], [5.504, 9.825, 20.405], [9.07, 0.318, 18.587], [2.0, 9.749, 20.305], [3.922, 7.187, 24.55], [3.925, 4.382, 24.496], [2.38, 4.543, 20.434], [9.047, 1.362, 20.302], [0.42, 9.628, 24.495], [3.923, 5.756, 23.024], [9.464, 9.953, 16.863], [7.121, 2.184, 16.742], [7.429, 1.941, 24.565], [3.925, 0.509, 23.036], [0.426, 4.384, 24.492], [4.476, 6.992, 19.276], [5.678, 9.596, 22.546], [2.175, 6.876, 22.726], [5.679, 3.091, 24.131], [2.178, 1.623, 22.742], [7.384, 0.126, 20.877], [5.674, 6.87, 22.734], [7.568, 4.213, 18.689], [2.172, 9.599, 22.54], [9.177, 4.348, 22.541], [2.178, 3.095, 24.126], [5.678, 1.62, 22.749], [3.692, 1.771, 19.055], [4.238, 3.203, 20.373], [9.175, 1.624, 22.744], [7.426, 0.506, 23.037], [0.512, 5.3, 20.872], [3.621, 7.453, 14.854], [4.101, 7.762, 17.408], [2.174, 8.339, 24.12], [2.472, 5.838, 18.805], [6.103, 4.164, 20.295], [0.424, 5.758, 23.018], [7.429, 4.382, 24.499], [9.169, 9.599, 22.544], [9.068, 4.542, 20.141], [2.722, 4.228, 17.229], [0.425, 7.188, 24.546], [10.39, 0.036, 12.877], [0.894, 8.28, 19.587], [3.994, 5.367, 16.186], [2.017, 3.55, 15.533], [10.444, 0.519, 15.604], [8.714, 8.169, 20.309], [2.58, 9.672, 16.057], [6.148, 8.123, 19.612], [5.609, 3.881, 14.648], [9.855, 8.064, 12.736], [2.096, 3.198, 18.902], [7.493, 7.934, 14.156], [3.786, 2.264, 14.107], [6.254, 4.315, 16.824], [9.692, 3.066, 16.77], [4.27, 2.846, 17.412], [2.306, 5.686, 14.533]]}, "structure_after_r2SCAN": {"cell_angstrom": [10.5, 10.5, 30.0], "elements": "O O Si O Si O O O O O Si Si O O O O O O O Si O O Si O O O O O Si O O O O Si O Si O Si O O Si O O O Si O O O Si O Si Si Si Si Si O O O O O O O O O Si Si Si Si O Si O Si O O O Hf O O O O O O O Hf Hf O O O O O Hf Hf O O O O O O Hf Hf O O Hf O Hf O O Hf Hf O Hf Hf O O Hf O Hf O O Hf O O O O O O Hf O Hf O O Hf O O O Hf O Hf Hf O O Hf Hf O Ba O O O O Ba Ba O O O O Ba Ba Eu Ba O Eu", "tags": "11101100100001111100010011001010101110101001101101000000001100000111111121221212111222211121221111211111122112211222122221212222112211121122211211111111111111111", "positions_angstrom": [[0.601, 3.538, 11.845], [10.246, 3.873, 9.404], [2.157, 0.472, 9.683], [2.556, 7.418, 8.905], [0.12, 2.761, 10.522], [7.182, 2.049, 13.491], [2.048, 0.667, 8.078], [3.734, 3.728, 6.144], [1.363, 9.606, 10.047], [0.396, 8.59, 7.86], [4.088, 7.032, 8.554], [5.14, 9.681, 7.025], [4.251, 5.845, 7.467], [2.633, 10.387, 12.945], [4.375, 8.562, 11.839], [7.463, 4.429, 12.622], [0.252, 7.351, 10.163], [0.884, 6.043, 12.292], [7.866, 5.01, 7.755], [4.957, 4.532, 6.829], [5.914, 10.472, 8.227], [8.279, 10.464, 9.418], [1.022, 4.642, 8.718], [4.654, 8.32, 7.764], [6.786, 1.528, 10.903], [6.401, 8.841, 10.336], [7.579, 8.41, 8.056], [7.849, 2.363, 8.494], [7.108, 3.627, 13.988], [9.134, 9.117, 5.983], [8.118, 4.169, 15.118], [1.551, 3.405, 7.806], [7.08, 4.473, 10.077], [1.189, 8.236, 9.208], [7.728, 10.145, 12.678], [10.167, 6.974, 11.632], [6.438, 6.654, 11.803], [7.139, 3.821, 8.574], [2.898, 4.532, 12.659], [9.204, 5.132, 5.612], [1.704, 4.754, 11.655], [6.347, 9.361, 5.95], [3.873, 10.435, 6.352], [1.961, 4.96, 10.022], [5.481, 7.712, 11.02], [7.524, 7.031, 5.869], [5.987, 6.722, 15.782], [1.328, 1.721, 10.275], [2.306, 0.413, 6.494], [3.576, 0.277, 10.442], [7.704, 5.474, 6.207], [7.001, 9.549, 9.05], [0.225, 5.644, 6.0], [2.143, 3.384, 6.264], [7.676, 8.526, 6.43], [5.615, 3.677, 8.045], [6.231, 4.824, 5.8], [2.024, 1.841, 5.761], [4.842, 6.723, 9.913], [9.308, 1.888, 10.797], [0.423, 7.21, 5.544], [0.58, 5.734, 7.594], [1.295, 9.807, 5.828], [1.266, 4.502, 5.435], [0.193, 8.676, 6.268], [4.415, 6.897, 15.981], [7.442, 5.379, 11.373], [8.018, 1.482, 9.882], [8.898, 6.05, 11.224], [6.758, 0.876, 12.446], [5.16, 0.504, 12.545], [3.877, 10.153, 11.98], [9.146, 6.883, 22.616], [5.36, 0.515, 18.636], [7.396, 9.635, 24.39], [5.649, 8.346, 24.01], [3.806, 0.548, 20.782], [2.15, 4.363, 22.427], [3.68, 8.614, 20.178], [3.9, 1.953, 24.449], [7.4, 5.667, 20.835], [9.519, 6.056, 18.716], [0.137, 8.328, 16.89], [9.152, 3.104, 24.015], [0.398, 0.519, 22.916], [5.654, 4.354, 22.43], [0.402, 1.953, 24.444], [1.047, 5.595, 16.544], [0.31, 0.445, 20.819], [5.281, 5.283, 18.654], [9.147, 8.347, 24.009], [0.677, 6.828, 18.143], [3.893, 9.637, 24.384], [7.397, 7.195, 24.437], [7.692, 9.601, 16.204], [2.339, 0.293, 18.55], [3.904, 5.777, 20.837], [7.62, 2.877, 20.705], [7.398, 5.764, 22.91], [6.269, 0.45, 16.806], [9.934, 2.911, 19.432], [4.816, 0.265, 15.606], [5.47, 9.836, 20.313], [9.052, 0.35, 18.489], [1.979, 9.762, 20.228], [3.895, 7.197, 24.436], [3.898, 4.392, 24.382], [2.368, 4.532, 20.351], [9.021, 1.371, 20.227], [0.393, 9.638, 24.381], [3.896, 5.766, 22.91], [9.522, 9.933, 16.825], [7.082, 2.133, 16.6], [7.402, 1.951, 24.451], [3.898, 0.519, 22.922], [0.4, 4.394, 24.378], [4.443, 7.004, 19.204], [5.652, 9.605, 22.432], [2.148, 6.885, 22.612], [5.652, 3.101, 24.017], [2.151, 1.633, 22.628], [7.351, 0.145, 20.765], [5.648, 6.879, 22.62], [7.556, 4.192, 18.61], [2.145, 9.609, 22.426], [9.15, 4.358, 22.427], [2.151, 3.105, 24.012], [5.651, 1.63, 22.635], [3.679, 1.766, 18.973], [4.23, 3.222, 20.249], [9.148, 1.634, 22.631], [7.399, 0.516, 22.923], [0.496, 5.29, 20.759], [3.398, 7.447, 14.821], [4.0, 7.722, 17.34], [2.147, 8.349, 24.006], [2.451, 5.811, 18.718], [6.093, 4.166, 20.218], [0.397, 5.768, 22.905], [7.402, 4.391, 24.385], [9.142, 9.608, 22.43], [9.04, 4.552, 20.073], [2.628, 4.185, 17.176], [0.398, 7.198, 24.432], [10.363, 0.083, 12.908], [0.866, 8.287, 19.554], [3.859, 5.341, 16.097], [1.916, 3.477, 15.489], [10.457, 0.509, 15.55], [8.651, 8.179, 20.229], [2.571, 9.702, 16.008], [6.103, 8.156, 19.491], [5.624, 3.89, 14.511], [9.846, 8.097, 12.693], [2.061, 3.164, 18.855], [7.471, 7.94, 14.155], [3.799, 2.278, 14.19], [6.192, 4.307, 16.756], [9.669, 3.052, 16.736], [4.189, 2.832, 17.295], [2.053, 5.667, 14.524]]}, "run_times": ["melt and quench of 2 cells with the learned potential PET-MAD, 64 runs (161 atoms): 1,944 to 5,264 s each on 4 vCPUs (AMD EPYC, Intel Xeon).", "r²SCAN relaxation in VASP, 128 runs (161 atoms): 1,142 to 6,429 s each on 16 vCPUs (AMD EPYC, Intel Xeon).", "HSE06 single point in VASP, 4 runs (161 atoms): 1,401 to 2,580 s each on 16 vCPUs (AMD EPYC)."]}